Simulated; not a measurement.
{"formula": "MnGeO4", "space_group": "Cmmm", "property": "lattice thermal conductivity", "of": {"temperature_K": 300}, "method": {"name": "the phonons' Boltzmann equation with three-phonon, four-phonon and isotope scattering but none by spins, and wave-like tunnelling between branches, on forces from r²SCAN+U", "program": "The DFT code, phono3py 4.13 and FourPhonon 1.3, with our own scripts for the force constants", "known_error": "In our test of r²SCAN near 300 K on 44 crystals that are bonded in three dimensions, it lay typically 13% above single crystals' measured values and 50% above polycrystals', and one in ten was off by a factor of 2. None of those was a metal or a magnet, or held hydrogen."}, "notes": ["The conductivity is a mean over directions, for the perfect lattice as it is at 0 K, whether or not that survives to this temperature.", "The force constants were fitted to the forces in 76 randomly displaced supercells, with Born charges found by perturbation theory with PBEsol+U, on the crystal as relaxed in that, with a U of 3.9 eV on Mn.", "The forces are those of the antiferromagnetic state that was calculated, at 0 K. Heat that the spins carry is left out, and so is their scattering of phonons. That scattering would lower the lattice's part, above all where the spins are disordered. In our test at 300 K, MnF₂, MnO and MnTe, and NiO and Fe₂O₃ with a U, came out at 0.7 to 1.4 times their measured conductivities, but Cr₂O₃ at 3.4 times.", "The strongest bonds set the cubic forces' share, which says little of a loosely held atom.", "The carriers' medians are weighted by the heat that each mode carries, and that of the free path needn't be the product of the other two. These medians follow whichever modes still carry the heat, so more scattering can raise them.", "Branches are counted from the lowest at each wavevector.", "The phonons' mesh has 1,666 wavevectors, and a listed mode's share of the heat is that of all its equivalent wavevectors together. The modes nearest Γ also stand for the longer waves that the mesh misses, so their shares, and those of the lowest frequencies, depend on the mesh.", "Tunnelling between branches is in the conductivity, and is left out of the shares of the heat and of the medians.", "The grains' walls are taken to scatter every phonon. The values by axis within one grain include tunnelling.", "The crystal is taken as perfectly ordered, and any mixing of its elements on one kind of site, as in a solid solution, would usually lower the conductivity, and greatly if their masses differ widely.", "An element's sites are numbered in the order in which the structure lists them.", "The heat capacity and the diffusivity too are the vibrations' alone.", "Wavevectors q are in the reciprocal axes of the conventional cell.", "The remaining notes are on the crystal's structure and ground state.", "In our tests on oxides, the gap in r²SCAN with a U missed measured ones by 0.5 eV on average, and was about as often too wide as too narrow.", "r²SCAN+U can choose the wrong magnetic order, or give one to a crystal that really has none."], "values": {"conductivity_W_per_m_K": 48, "conductivity_by_axis_W_per_m_K": {"a": 41, "b": 34, "c": 68}, "isotopically_pure_conductivity_W_per_m_K": 50, "conductivity_in_100_nm_grains_W_per_m_K": 25, "conductivity_by_axis_within_one_100_nm_grain_W_per_m_K": {"a": 22, "b": 18, "c": 36}, "frequency_below_which_heat_is_carried_in_100_nm_grains_cm-1": {"50%": 187, "90%": 355}, "percent_of_heat_by_the_lowest_three_branches_in_100_nm_grains": 60, "lattice_thermal_diffusivity_mm2_per_s": 16, "isochoric_heat_capacity_MJ_per_m3_K": 3.04, "heat_carriers": {"median_free_path_nm": 74, "median_speed_km_per_s": 4.8, "median_lifetime_ps": 15, "percent_of_heat_capacity_that_carries_half_the_heat": 1.8}, "frequency_below_which_heat_is_carried_cm-1": {"50%": 133, "90%": 306}, "percent_of_heat_by_frequency_cm-1": {"0 to 50": 12, "50 to 100": 25, "100 to 150": 20, "150 to 200": 14, "200 to 250": 10, "250 to 300": 8, "300 to 350": 5, "350 to 400": 2, "over 400": 4}, "percent_of_heat_by_branch": {"1": 29, "2": 21, "3": 25, "4": 8, "5": 5, "6": 3, "7 to 18": 9}, "modes_that_carry_the_most_heat": [{"branch": 3, "at": "q = (0, 0, 1/17)", "equivalent_wavevectors": 2, "frequency_cm-1": 67, "speed_km_per_s": 9.7, "lifetime_ps": 140, "percent_of_heat": 4.2}, {"branch": 2, "at": "q = (0, 0, 1/17)", "equivalent_wavevectors": 2, "frequency_cm-1": 39, "speed_km_per_s": 5.6, "lifetime_ps": 210, "percent_of_heat": 2.1}, {"branch": 1, "at": "q = (1/7, 0, 1/17)", "equivalent_wavevectors": 4, "frequency_cm-1": 46, "speed_km_per_s": 5.2, "lifetime_ps": 130, "percent_of_heat": 2.1}, {"branch": 2, "at": "q = (0, 1/7, 0)", "equivalent_wavevectors": 2, "frequency_cm-1": 42, "speed_km_per_s": 5.4, "lifetime_ps": 190, "percent_of_heat": 2.0}, {"branch": 3, "at": "q = (1/7, 1/7, 1/17)", "equivalent_wavevectors": 8, "frequency_cm-1": 109, "speed_km_per_s": 8.6, "lifetime_ps": 26, "percent_of_heat": 2.0}, {"branch": 3, "at": "q = (1/7, 0, 1/17)", "equivalent_wavevectors": 4, "frequency_cm-1": 94, "speed_km_per_s": 8.9, "lifetime_ps": 34, "percent_of_heat": 1.6}, {"branch": 3, "at": "q = (0, 1/7, 1/17)", "equivalent_wavevectors": 4, "frequency_cm-1": 99, "speed_km_per_s": 9.3, "lifetime_ps": 27, "percent_of_heat": 1.4}, {"branch": 1, "at": "q = (1/7, 1/7, 0)", "equivalent_wavevectors": 4, "frequency_cm-1": 57, "speed_km_per_s": 5.1, "lifetime_ps": 85, "percent_of_heat": 1.4}], "heat_capacity_weighted_anharmonic_linewidth_percent_of_frequency": 0.75, "cubic_forces_at_classical_thermal_displacements_percent_of_harmonic": 12, "four_phonon_percent_of_heat_carrying_phonons_scattering": 4, "tunnelling_percent_of_conductivity": 1}, "structure": {"cell": {"a": 6.216, "b": 6.245, "c": 2.875}, "sites": [["Mn", "2a", 0, 0, 0], ["Ge", "2c", 0.5, 0, 0.5], ["O", "4g", 0.3064, 0, 0], ["O", "4j", 0, 0.1948, 0.5]], "relaxed_in": "r²SCAN+U (U = 1.7 eV on Mn)", "starting_structure": "a guess, made by putting other elements into another crystal's structure, and relaxing or resizing it with learned potentials"}, "ground_state": {"method": "r²SCAN+U", "program": "dft", "energy_above_hull_meV_per_atom": 0, "magnetic_order": "antiferromagnetic"}, "notes_on_the_results": {"notes": ["The conductivity would be 4% higher without four-phonon scattering, and unchanged in the relaxation-time approximation.", "Our own correction for the longest sound waves, which phono3py's mesh samples poorly, gives 11% of the conductivity.", "By the fitted force constants, the lowest optical mode at Γ is 142 cm⁻¹, with 100% of its kinetic energy on O (52% on O2 and 48% on O1); and the lowest mode of the waves that double the cell, at the zone-boundary point q = (1, 0, 0), is 145 cm⁻¹, moving the atoms mostly along a, with 43% of its kinetic energy on Ge, 38% on Mn and 19% on O (13% on O1). A mode can be low because its atoms are heavy, so these shares needn't show which atom is held most loosely.", "A separate calculation of its harmonic spectrum, by frozen waves, found no imaginary mode at its own wavevectors."]}, "run_times": {"this_property": ["Drawing of randomly displaced supercells: 2 s on 4 vCPUs (AMD EPYC).", "r²SCAN+U single point, 80 runs (spin-polarised): from 10 s (48 atoms, 2×2×2 k-mesh) to 45 s (60 atoms, 3×3×3 k-mesh) on 16 vCPUs (AMD EPYC), summing to 25 min.", "PBEsol+U single point, 14 runs (12 atoms, spin-polarised): from 6 s (63 k-points, light settings) to 23 s (330 k-points) on 4 vCPUs (AMD EPYC), summing to 2.2 min.", "PBEsol+U search for the lowest filling of the orbitals, 2 runs (12 atoms, 45 k-points, spin-polarised, light settings): 5 to 6 s each on 4 vCPUs (AMD EPYC).", "PBEsol+U relaxation (12 atoms, 160 k-points, spin-polarised, 6 steps): 10 s on 16 vCPUs (AMD EPYC).", "PBEsol+U single point with band energies (12 atoms, 330 k-points, bands at 195 k-points, spin-polarised): 12 s on 16 vCPUs (AMD EPYC).", "PBEsol+U single point with band energies (12 atoms, 330 k-points, bands at 4 k-points, spin-polarised): 16 s on 4 vCPUs (AMD EPYC).", "PBEsol+U DFPT permittivity and Born charges with their ground state (12 atoms, 330 k-points, further k-points of its own for the field's response, spin-polarised): 2.1 min on 16 vCPUs (AMD EPYC).", "phono3py and FourPhonon, phonon Boltzmann transport with three-phonon scattering and randomly sampled four-phonon processes, after a fit of force constants to given forces (6 atoms, 1,666 three-phonon q-points): 3.1 min on 16 vCPUs (AMD EPYC).", "Together these used 8.4 vCPU-hours."]}}